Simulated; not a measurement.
{"formula": "BaNb(BO3)2", "space_group": "R-3", "property": "a calculation that gave no result", "of": {"calculation": "magnetocrystalline anisotropy", "settings": {"functional": "r2SCAN", "self-consistent": false}}, "method": {"name": "magnetocrystalline anisotropy, for the crystal as relaxed in r²SCAN", "program": "dft"}, "notes": ["The remaining notes are on the crystal's structure and ground state.", "r²SCAN can choose the wrong magnetic order, or give one to a crystal that really has none."], "caution": "The crystal's structure or ground state is in some doubt; see the notes after the results.", "structure": {"cell": {"a": 5.197, "c": 16.386}, "sites": [["Ba", "3a", 0, 0, 0], ["Nb", "3b", 0, 0, 0.5], ["B", "6c", 0, 0, 0.2362], ["O", "18f", 0.0333, 0.4733, 0.9053]], "relaxed_in": "r²SCAN", "starting_structure": "a calculated one from the Alexandria database"}, "ground_state": {"method": "r²SCAN", "program": "dft", "energy_above_hull_meV_per_atom": 52, "magnetic_order": "antiferromagnetic", "kind_of_order_is_decided_in_this_method": false}, "notes_on_the_results": {"notes": ["The anisotropy is not settled, since second variation couldn't be solved, and self-consistent runs alone aren't made for an order of so low a symmetry. The finest k-mesh has 64 points, with a smearing of 0.05 eV.", "The remaining notes are on the crystal's structure and ground state.", "The magnetic order is undecided, since the lowest states are too close to rank with confidence.", "The gap depends on the order: in r²SCAN and on the same k-points, another state, with a net moment of 1.0 μB per formula unit, has a gap that is 0.07 eV narrower.", "Without a U, the gap in r²SCAN of a compound with moments on an open d shell can be several times too narrow."]}, "run_times": {"this_calculation": ["r²SCAN single point with force-theorem magnetic anisotropy, stopped by an error (20 atoms, 64 k-points, spin-polarised): 39 s on 16 vCPUs (AMD EPYC).", "r²SCAN single point (20 atoms, 64 k-points, spin-polarised): 21 s on 16 vCPUs (AMD EPYC).", "pymatgen, Ewald sums of magnetic dipoles: 1 s on 4 vCPUs (AMD EPYC).", "Together these used 16 vCPU-minutes."]}}